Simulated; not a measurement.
{"formula": "Y2Co12P7", "space_group": "P-6", "property": "Bader charges", "method": {"name": "r²SCAN, with Bader's analysis of the density", "program": "our DFT code", "known_error": "In our tests on over 100 crystals, our DFT code's and VASP's mean charges of an element differed by 0.01 e in the median, and by about 0.3 e at most, in perchlorates, where our DFT code's match a calculation with all the electrons."}, "notes": ["Sites are numbered by element in the order of the structure's list, and are given only where an element's atoms differ by 0.05 e or more.", "A Bader charge is not an oxidation state: in a salt it's usually smaller, and in an alloy it also counts how the atoms share the space.", "Our own script averages the atoms' charges, and gives any maximum of the density on a bond between two like atoms of a non-metal or metalloid to those atoms.", "Electrons between the atoms, as in an electride, count as an atom's unless the density has a maximum there.", "The remaining notes are on the crystal's structure and ground state.", "r²SCAN can give a metal moments that are too large, or that the real one lacks, and can choose the wrong order."], "values": {"mean_charges_e": {"Y": 1.7, "Co": 0.13, "P": -0.71}, "charges_of_unlike_sites_e": {"Co1": 0.06, "Co2": 0.05, "Co3": 0.0, "Co4": 0.41, "P1": -0.46, "P2": -0.73, "P3": -0.77}, "mean_basin_volumes_Å3": {"Y": 13.0, "Co": 10.4, "P": 14.0}}, "structure": {"cell": {"a": 8.904, "c": 3.633}, "sites": [["Y", "1a", 0, 0, 0], ["Y", "1d", "1/3", "2/3", 0.5], ["Co", "3j", 0.0943, 0.393, 0], ["Co", "3j", 0.3933, 0.2144, 0], ["Co", "3k", 0.05, 0.7652, 0.5], ["Co", "3k", 0.5474, 0.1214, 0.5], ["P", "1e", "2/3", "1/3", 0], ["P", "3j", 0.0779, 0.6346, 0], ["P", "3k", 0.2632, 0.0421, 0.5]], "relaxed_in": "r²SCAN", "starting_structure": "a calculated one from the Materials Cloud three-dimensional crystals database, as copied in the data set Massive Atomic Diversity"}, "ground_state": {"method": "r²SCAN", "program": "our DFT code", "energy_above_hull_meV_per_atom": 0, "magnetic_order": "ferromagnetic"}, "run_times": {"this_property": ["Our DFT code, r²SCAN single point with Bader charges (21 atoms, 504 k-points, spin-polarised): 2.7 min on 16 vCPUs (AMD EPYC)."]}}